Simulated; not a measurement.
{"material": "amorphous Al₂Ca₂O₅ on GaN", "family": "amorphous insulators on GaN and silicon carbide", "design": {"channel": "GaN", "host": "Al", "guest": "Ca", "share": 0.5, "nitrogen": 0}, "what": "one cell of amorphous Al₂Ca₂O₅", "formula": "Al26Ca26O65", "method": "Quenched from the melt with the learned potential PET-MAD, which also gave the vibrations, and relaxed with its cell in r²SCAN (our DFT code). The gap with vibrations is from one snapshot, so its difference from the gap at rest is noisy. A gap is at Γ. It passes over one filled level for every 20 anions, and up to as many empty ones that are spread over fewer than ten atoms. Our DFT code is version 0.2.0, and VASP is version 6.6.1, in our patched build r10. PET-MAD gives forces in two ways, as the gradient of its energy and by a quicker direct prediction, which needn't agree with it. This cell was quenched with the gradient, and the glasses in the method's own check against measurements with the direct forces. The optical permittivity is from r²SCAN in VASP.", "check_against_measurements": {"summary": "Barriers for holes were compared with 18 photoemission values from three groups, mostly of simple oxides on GaN. A change of insulator within one group's values was 0.63 eV off, against 1.03 eV for predicting no change, but among the metal oxides alone it was hardly better than predicting no change. Barriers for electrons failed the same check (1.6 eV off, no better than no change), and oxynitrides, the interface's own dipole and the other properties are unchecked.", "properties": {"barrier for holes": {"bar": "missed, with an error in a change of 0.63 eV, where 0.5 was allowed and predicting no change gives 1.03", "least_change_taken_as_resolved": "0.65 eV"}}, "failed": {"barrier for electrons": "an error in a change of 1.63 eV, against a bar of 0.50 and 1.60 for predicting no change"}}, "known_limit": "Against 12 measured cases on GaN and SiC, ten of this method's conduction edges were within about 0.8 eV, as often high as low. MgO's was about 3 eV too low, and that of an oxide of Al and Ti 1.5 eV too high. So a change in the barrier for electrons between insulators was no better than predicting none.", "caveats": ["By our own rule, a cell is partly crystallised if its cations' strongest Bragg peak is over half a perfect crystal's. Glassy ones have 0.15 to 0.4 of it, and some lie between.", "The hybrid's gaps of these glasses can miss those of real films by about 2 eV either way. Silica's is 9.9 eV against a measured 8.9 (Afanas'ev and Stesmans, 2000), and MgO's barriers on GaN are 2.3 eV for holes and 0.1 for electrons, against a measured 1.2 and 2.8 (Supardan and colleagues, 2019)."], "quench_ps": 13.8, "partly_crystallised": false, "density_g_cm3": 2.787, "optical_permittivity_zz": 2.797, "gap_ev": {"r2scan": 3.704, "hse06": 4.691, "dielectric_dependent_pbe0": 6.392, "dielectric_dependent_pbe0_with_vibrations": 6.115}, "cations": {"Al": {"anions_around": 4.038, "median_bond_angstrom": 1.763}, "Ca": {"anions_around": 5.346, "median_bond_angstrom": 2.363}}, "largest_force_left_ev_angstrom": 0.038, "structure_from_learned_potential": {"lattice_angstrom": [[11.865, 0.0, 0.0], [0.0, 11.865, 0.0], [0.0, 0.0, 11.865]], "sites_fractional": [["O", 0.5001, 0.2313, 0.7322], ["Al", 0.3209, 0.2579, 0.9964], ["O", 0.065, 0.2285, 0.9291], ["O", 0.2549, 0.6204, 0.6428], ["Al", 0.7799, 0.796, 0.9773], ["O", 0.2424, 0.1658, 0.0759], ["Al", 0.5433, 0.3673, 0.6959], ["Ca", 0.1812, 0.6476, 0.4686], ["O", 0.2835, 0.2473, 0.8503], ["Al", 0.645, 0.857, 0.3758], ["Ca", 0.4475, 0.5214, 0.4289], ["O", 0.7303, 0.8208, 0.2598], ["O", 0.0791, 0.4444, 0.0617], ["Ca", 0.9228, 0.5481, 0.0913], ["O", 0.7706, 0.1848, 0.3098], ["O", 0.4329, 0.7099, 0.789], ["O", 0.2844, 0.8531, 0.684], ["O", 0.9261, 0.3035, 0.7796], ["Ca", 0.2919, 0.9731, 0.0945], ["Al", 0.1822, 0.168, 0.5477], ["O", 0.1064, 0.25, 0.4481], ["O", 0.5508, 0.6384, 0.1217], ["O", 0.8148, 0.9342, 0.0164], ["O", 0.6424, 0.6645, 0.6827], ["O", 0.3214, 0.395, 0.0403], ["Al", 0.9405, 0.6989, 0.754], ["Ca", 0.7433, 0.8569, 0.6875], ["Ca", 0.0834, 0.859, 0.6277], ["Al", 0.5421, 0.6067, 0.779], ["Al", 0.0955, 0.1543, 0.0587], ["O", 0.3065, 0.3797, 0.4704], ["Ca", 0.9785, 0.1193, 0.7301], ["O", 0.1738, 0.4376, 0.8406], ["Al", 0.0422, 0.9422, 0.1849], ["Ca", 0.6683, 0.6216, 0.2785], ["O", 0.452, 0.1978, 0.9641], ["O", 0.9101, 0.773, 0.6271], ["Al", 0.2026, 0.472, 0.9881], ["O", 0.3512, 0.8179, 0.1919], ["Ca", 0.9867, 0.4069, 0.6326], ["O", 0.8486, 0.1663, 0.9799], ["O", 0.4801, 0.9833, 0.0504], ["O", 0.1071, 0.991, 0.7734], ["Ca", 0.7942, 0.2731, 0.1405], ["O", 0.8529, 0.3967, 0.9944], ["Ca", 0.8148, 0.6196, 0.5492], ["O", 0.9313, 0.9867, 0.2711], ["Al", 0.7859, 0.0461, 0.9203], ["O", 0.4659, 0.4825, 0.7463], ["Al", 0.417, 0.2689, 0.4885], ["Al", 0.3793, 0.7828, 0.3357], ["O", 0.244, 0.8744, 0.9291], ["O", 0.3207, 0.8841, 0.4284], ["O", 0.0937, 0.8098, 0.4334], ["O", 0.8666, 0.4312, 0.4924], ["Ca", 0.3947, 0.5418, 0.1537], ["Al", 0.1457, 0.2913, 0.8183], ["O", 0.8766, 0.6169, 0.3531], ["O", 0.3125, 0.6449, 0.3314], ["O", 0.5116, 0.4494, 0.2679], ["O", 0.3312, 0.1627, 0.5461], ["O", 0.366, 0.0333, 0.7907], ["Al", 0.0682, 0.3642, 0.1844], ["Ca", 0.6626, 0.1247, 0.7067], ["O", 0.0257, 0.7963, 0.1543], ["O", 0.0691, 0.0114, 0.0571], ["O", 0.6223, 0.5587, 0.8933], ["Ca", 0.2417, 0.6956, 0.86], ["Ca", 0.9172, 0.7967, 0.3285], ["O", 0.4475, 0.7059, 0.5441], ["Al", 0.5558, 0.1047, 0.0187], ["Al", 0.4062, 0.1693, 0.8196], ["Al", 0.6569, 0.1389, 0.4012], ["O", 0.2422, 0.6088, 0.0258], ["O", 0.1352, 0.0286, 0.515], ["O", 0.5271, 0.7747, 0.337], ["Ca", 0.5095, 0.9022, 0.855], ["O", 0.6907, 0.7967, 0.5025], ["O", 0.191, 0.3816, 0.2594], ["Al", 0.1802, 0.9299, 0.4047], ["Ca", 0.4137, 0.9809, 0.5825], ["Al", 0.2461, 0.9464, 0.8], ["Ca", 0.2979, 0.4438, 0.6785], ["O", 0.019, 0.2246, 0.1645], ["O", 0.5007, 0.3713, 0.5538], ["O", 0.6297, 0.0004, 0.3616], ["Ca", 0.7577, 0.0078, 0.202], ["O", 0.5752, 0.9531, 0.6831], ["O", 0.6342, 0.5725, 0.4642], ["O", 0.7072, 0.1725, 0.5336], ["O", 0.1657, 0.9687, 0.2627], ["O", 0.6256, 0.1753, 0.1261], ["O", 0.9426, 0.4194, 0.2473], ["O", 0.0736, 0.7408, 0.7968], ["Al", 0.9417, 0.4874, 0.3794], ["Al", 0.1747, 0.374, 0.4025], ["Al", 0.637, 0.6453, 0.0071], ["Ca", 0.0287, 0.8808, 0.9224], ["O", 0.6396, 0.0664, 0.9036], ["O", 0.9084, 0.5594, 0.7178], ["O", 0.6871, 0.373, 0.6964], ["O", 0.8557, 0.7691, 0.8554], ["O", 0.5178, 0.2111, 0.3918], ["O", 0.1324, 0.2469, 0.6748], ["O", 0.8274, 0.0235, 0.7791], ["Al", 0.5928, 0.6913, 0.5443], ["Al", 0.9199, 0.2839, 0.925], ["O", 0.6305, 0.7898, 0.9601], ["Ca", 0.7794, 0.4673, 0.8232], ["Al", 0.3587, 0.7248, 0.6581], ["Ca", 0.6934, 0.3627, 0.5046], ["Ca", 0.4908, 0.2766, 0.2193], ["Ca", 0.9611, 0.1569, 0.3484], ["Ca", 0.1947, 0.7172, 0.1743], ["Ca", 0.5345, 0.8289, 0.142], ["O", 0.0815, 0.4869, 0.4449], ["O", 0.7795, 0.6635, 0.0542]]}, "structure_after_r2scan": {"lattice_angstrom": [[11.799, 0.025, -0.142], [0.025, 11.827, -0.186], [-0.142, -0.186, 11.889]], "sites_fractional": [["O", 0.4918, 0.2378, 0.7351], ["Al", 0.3129, 0.2546, 0.9987], ["O", 0.0724, 0.2319, 0.9462], ["O", 0.2532, 0.6155, 0.6445], ["Al", 0.7817, 0.8001, 0.9725], ["O", 0.2476, 0.1614, 0.0851], ["Al", 0.5461, 0.3677, 0.6966], ["Ca", 0.1878, 0.644, 0.4655], ["O", 0.2719, 0.2449, 0.8526], ["Al", 0.6463, 0.8557, 0.3744], ["Ca", 0.4488, 0.5154, 0.433], ["O", 0.7294, 0.8178, 0.2582], ["O", 0.0807, 0.4543, 0.0717], ["Ca", 0.9231, 0.5557, 0.1047], ["O", 0.7698, 0.1854, 0.3126], ["O", 0.4324, 0.7137, 0.7907], ["O", 0.2799, 0.8512, 0.6811], ["O", 0.9604, 0.3051, 0.7887], ["Ca", 0.2941, 0.9697, 0.096], ["Al", 0.1838, 0.1667, 0.5456], ["O", 0.1082, 0.2462, 0.4445], ["O", 0.559, 0.6364, 0.1192], ["O", 0.8164, 0.94, 0.0135], ["O", 0.6415, 0.6728, 0.6833], ["O", 0.3173, 0.3938, 0.0437], ["Al", 0.9387, 0.7028, 0.7515], ["Ca", 0.7429, 0.8606, 0.6867], ["Ca", 0.0822, 0.855, 0.6235], ["Al", 0.5435, 0.612, 0.7758], ["Al", 0.0995, 0.1502, 0.0673], ["O", 0.3089, 0.3767, 0.476], ["Ca", 0.9749, 0.118, 0.7105], ["O", 0.1682, 0.4393, 0.8434], ["Al", 0.0381, 0.9346, 0.1836], ["Ca", 0.6609, 0.6132, 0.2845], ["O", 0.4468, 0.1971, 0.9643], ["O", 0.9091, 0.7728, 0.6238], ["Al", 0.2, 0.4743, 0.9905], ["O", 0.3547, 0.8137, 0.1897], ["Ca", 0.9954, 0.4167, 0.6355], ["O", 0.8482, 0.1725, 0.9779], ["O", 0.4828, 0.9829, 0.0511], ["O", 0.1038, 0.9951, 0.7673], ["Ca", 0.7942, 0.2748, 0.1408], ["O", 0.8568, 0.4002, 0.9971], ["Ca", 0.8114, 0.6193, 0.5483], ["O", 0.9303, 0.9842, 0.2709], ["Al", 0.7852, 0.0509, 0.9187], ["O", 0.4679, 0.4878, 0.7363], ["Al", 0.4192, 0.264, 0.4872], ["Al", 0.3802, 0.7804, 0.3336], ["O", 0.2452, 0.8815, 0.9243], ["O", 0.3208, 0.8818, 0.4273], ["O", 0.0944, 0.8046, 0.4319], ["O", 0.8693, 0.4309, 0.4957], ["Ca", 0.399, 0.5461, 0.1514], ["Al", 0.1289, 0.2922, 0.8189], ["O", 0.8729, 0.613, 0.3544], ["O", 0.3137, 0.6428, 0.3264], ["O", 0.5175, 0.454, 0.268], ["O", 0.3336, 0.1581, 0.5412], ["O", 0.3642, 0.0352, 0.7841], ["Al", 0.069, 0.3661, 0.1864], ["Ca", 0.6553, 0.1254, 0.7073], ["O", 0.0183, 0.7871, 0.1563], ["O", 0.0685, 0.0073, 0.0611], ["O", 0.623, 0.5602, 0.8889], ["Ca", 0.2404, 0.6976, 0.8609], ["Ca", 0.9154, 0.7937, 0.3292], ["O", 0.4426, 0.7052, 0.545], ["Al", 0.5538, 0.1055, 0.0173], ["Al", 0.3982, 0.1737, 0.8186], ["Al", 0.6549, 0.1374, 0.3984], ["O", 0.2457, 0.6117, 0.0242], ["O", 0.1325, 0.0267, 0.5136], ["O", 0.5283, 0.7694, 0.3389], ["Ca", 0.5075, 0.9034, 0.8545], ["O", 0.69, 0.7983, 0.5022], ["O", 0.1922, 0.3809, 0.2645], ["Al", 0.1785, 0.9255, 0.4043], ["Ca", 0.4088, 0.9767, 0.5844], ["Al", 0.2441, 0.9496, 0.7962], ["Ca", 0.2941, 0.4379, 0.6857], ["O", 0.02, 0.2246, 0.1684], ["O", 0.5107, 0.3636, 0.5518], ["O", 0.6287, 0.9982, 0.3548], ["Ca", 0.7555, 0.0067, 0.2012], ["O", 0.5723, 0.9518, 0.6826], ["O", 0.6322, 0.5725, 0.4689], ["O", 0.7049, 0.166, 0.5347], ["O", 0.1652, 0.9563, 0.2615], ["O", 0.6271, 0.1776, 0.1249], ["O", 0.9417, 0.417, 0.2497], ["O", 0.0729, 0.7459, 0.7945], ["Al", 0.9412, 0.4849, 0.383], ["Al", 0.176, 0.3704, 0.4056], ["Al", 0.6415, 0.6476, 0.0045], ["Ca", 0.0239, 0.8939, 0.9101], ["O", 0.6372, 0.0667, 0.9019], ["O", 0.9055, 0.5619, 0.7187], ["O", 0.6919, 0.3653, 0.7056], ["O", 0.853, 0.7798, 0.8476], ["O", 0.5156, 0.209, 0.3846], ["O", 0.1349, 0.247, 0.6698], ["O", 0.8281, 0.03, 0.7779], ["Al", 0.5897, 0.6962, 0.5446], ["Al", 0.9282, 0.2857, 0.9327], ["O", 0.6305, 0.792, 0.9614], ["Ca", 0.7837, 0.4736, 0.8306], ["Al", 0.3559, 0.7222, 0.6598], ["Ca", 0.6999, 0.3559, 0.5113], ["Ca", 0.4905, 0.2792, 0.2153], ["Ca", 0.9626, 0.158, 0.3433], ["Ca", 0.193, 0.7168, 0.1744], ["Ca", 0.5372, 0.8282, 0.143], ["O", 0.0826, 0.4847, 0.4496], ["O", 0.7881, 0.6659, 0.0397]]}, "run_times": ["r²SCAN and HSE06 on the channel's crystal in our DFT code (4 atoms): 11 s on 16 vCPUs (Intel Xeon).", "melt and quench of the insulator on the channel with PET-MAD, 10 runs (303 atoms): 1,383 to 2,163 s each on 16 vCPUs (AMD EPYC, Intel Xeon).", "r²SCAN relaxation of the stack in our DFT code, 10 runs (393 atoms): 383 to 1,047 s each on 16 vCPUs (AMD EPYC, Intel Xeon).", "melt, quench and vibrations of the glass with PET-MAD, on its energy's gradient, 6 runs (117 atoms): 3,481 to 6,362 s each on 4 vCPUs (AMD EPYC).", "r²SCAN relaxation of the glass in our DFT code, 6 runs (117 atoms): 161 to 256 s each on 16 vCPUs (AMD EPYC, Intel Xeon).", "levels of the glass in our DFT code, once with HSE06 and twice with dielectric-dependent PBE0, 6 runs (117 atoms): 196 to 390 s each on 16 vCPUs (AMD EPYC, Intel Xeon)."]}